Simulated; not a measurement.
{"formula": "Rh2AgZn9", "space_group": "P4/mmm", "property": "electric field gradients and quadrupole couplings", "method": {"name": "r²SCAN", "program": "dft", "known_error": "In our tests on 74 crystals, 83 quadrupole couplings of various elements lay typically 10% from the measured ones, and within 25% four times in five, though small ones can be far off."}, "notes": ["The gradients are for atoms at rest. Vzz is the tensor's principal value of largest size. A coupling is the size of eQVzz/h, for the isotope's tabulated quadrupole moment Q (Stone, IAEA, INDC(NDS)-0833, 2021). A site's number counts its element's sites in the structure's order."], "caution": "Some of these results are doubtful; see the notes after them.", "structure": {"cell": {"a": 3.807, "c": 11.498}, "sites": [["Rh", "2g", 0, 0, 0.3407], ["Ag", "1a", 0, 0, 0], ["Zn", "1c", 0.5, 0.5, 0], ["Zn", "2e", 0, 0.5, 0.5], ["Zn", "2h", 0.5, 0.5, 0.3356], ["Zn", "4i", 0, 0.5, 0.1762]], "relaxed_in": "r²SCAN", "starting_structure": "a calculated one from the Alexandria database"}, "values": {"sites": {"Rh": {"Vzz_1e21_V_per_m2": null}, "Ag": {"Vzz_1e21_V_per_m2": 1.85, "asymmetry": 0.0}, "Zn1": {"Vzz_1e21_V_per_m2": -1.02, "asymmetry": 0.0, "Vzz_axis": "along c", "isotope": "67Zn", "quadrupole_coupling_size_MHz": 3.02, "highest_NQR_line_MHz": 0.906}, "Zn2": {"Vzz_1e21_V_per_m2": 4.98, "asymmetry": 0.26, "Vzz_axis": "at right angles to c", "isotope": "67Zn", "quadrupole_coupling_size_MHz": 14.7, "highest_NQR_line_MHz": 4.35}, "Zn3": {"Vzz_1e21_V_per_m2": 4.71, "asymmetry": 0.0, "Vzz_axis": "along c", "isotope": "67Zn", "quadrupole_coupling_size_MHz": 13.9, "highest_NQR_line_MHz": 4.17}, "Zn4": {"Vzz_1e21_V_per_m2": 2.04, "asymmetry": 0.13, "Vzz_axis": "at right angles to c", "isotope": "67Zn", "quadrupole_coupling_size_MHz": 6.03, "highest_NQR_line_MHz": 1.8}}}, "ground_state": {"method": "r²SCAN", "program": "dft", "energy_above_hull_meV_per_atom": 30, "magnetic_order": "none"}, "notes_on_the_results": {"notes": ["In 10²¹ V/m², Vzz comes out as −0.33 (asymmetry 0.00) at Rh. That isn't given as a value, since it changes much with the k-points.", "At Zn1, a coarser mesh of k-points changes the gradient by 10%.", "At Ag, a coarser mesh of k-points may change the gradient by up to a quarter, or by 0.04 × 10²¹ V/m² where it is small."]}, "run_times": {"this_property": ["r²SCAN single point with electric field gradients (12 atoms, 1,152 k-points): 10 s on 16 vCPUs (AMD EPYC).", "r²SCAN single point with electric field gradients (12 atoms, 486 k-points): 23 s on 4 vCPUs (AMD EPYC).", "Together these used 4.2 vCPU-minutes."]}}